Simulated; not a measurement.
{"formula": "BaAl2Te4", "space_group": "P4/nbm", "property": "point defect", "of": {"defect": "Ni on Al's site", "site": ["Al", "2c", 0.75, 0.25, 0]}, "method": {"name": "HSE06 supercell at one k-point, with the atoms held where r²SCAN+rVV10 left them after a search in PBEsol, and corrected for its size", "program": "VASP 6.6.1, with our DFT code for the band gap and the permittivities, and pydefect 0.10.1 for the correction", "known_error": "Twelve levels of V to Ni in five semiconductors, none an oxide or halide, lay 0.2 eV too near the valence band on average and up to 0.75."}, "notes": ["Charges from +3 to −3 were calculated, in a supercell of 56 atoms whose images lie 13.4 Å apart. There, at one mean-value k-point, away from Γ, VASP relaxed 38 defect structures with PBEsol, and then, with r²SCAN+rVV10, the best at each charge that the defect held. A relaxation stops, often at its first step in the second functional, once it is predicted to gain under 4 meV more in the first or 8 meV in the second, and that gain is counted. One that runs out of steps may have up to 50 meV left. The size correction (after Kumagai and Oba) uses a static permittivity of 8.7 to 10.6 by axis. Of two sites it is on the one that is lowest at a charge of −1, by 0.11 eV in PBEsol. Its other charges were started only there, and on another site its levels may differ.", "Only the nearest neighbours are listed, so longer bonds may be left out.", "The remaining notes are on the crystal's structure and ground state.", "The gap in r²SCAN+rVV10 is typically 20 to 30% too narrow, by our tests.", "With spin–orbit coupling a gap in r²SCAN+rVV10 is usually too narrow, so it needn't be nearer the real one than the gap without."], "caution": "Some of these results are doubtful; see the notes after them.", "values": {"host_band_gap_eV": 2.25, "stable_charges": [1, 0, -1, -2], "transition_levels": [{"charges": "+1/0", "above_valence_band_eV": 0.07, "below_conduction_band_eV": 2.18}, {"charges": "0/-1", "above_valence_band_eV": 0.66, "below_conduction_band_eV": 1.59}, {"charges": "-1/-2", "above_valence_band_eV": 2.23, "below_conduction_band_eV": 0.02}]}, "structure": {"origin_choice": 2, "cell": {"a": 8.551, "c": 6.709}, "sites": [["Ba", "2a", 0.25, 0.25, 0], ["Al", "2c", 0.75, 0.25, 0], ["Al", "2d", 0.75, 0.25, 0.5], ["Te", "8m", 0.0821, 0.9179, 0.2513]], "relaxed_in": "r²SCAN+rVV10", "starting_structure": "a measured one from the Crystallography Open Database"}, "ground_state": {"method": "r²SCAN+rVV10", "program": "our DFT code", "energy_above_hull_meV_per_atom": 0, "magnetic_order": "none"}, "notes_on_the_results": {"notes": ["VASP then ran HSE06 on five of the defect's structures and on the perfect cell, with the atoms held. Those are the states that were stable in r²SCAN or might become so, with any other spin that lay lowest in PBEsol but that neither of the two could hold, and the hybrid hasn't tested any other charge. The valence-band top is the perfect cell's highest level, moved by r²SCAN's step from its k-point to the true top, and the gap of 2.3 eV is HSE06's by our DFT code. These values leave out spin–orbit coupling, which narrows the ground state's gap by 0.24 eV.", "As the Fermi level rises through the gap, the defect's charge goes from +1 to 0, then −1, then −2. (+1/0) lies 0.07 eV above the valence-band top and 2.18 eV below the conduction-band bottom. (0/−1) lies 0.66 eV above the valence-band top and 1.59 eV below the conduction-band bottom. (−1/−2) lies 2.23 eV above the valence-band top and 0.02 eV below the conduction-band bottom.", "Counting from the valence-band top, the study from r²SCAN+rVV10's energies, in the same gap, has (+1/0) at 0.28 eV; (0/−1) at 1.05 eV.", "At a charge of −1, with two unpaired electrons and 85% of the atoms' spin on one Ni, it has 4 Te at 2.59 to 2.62 Å, where Al had 4 Te at 2.64 Å. At a charge of −2, with one unpaired electron and 97% of the atoms' spin on one Ni, it has 4 Te at 2.65 Å, where Al had 4 Te at 2.64 Å. At a charge of 0, with three unpaired electrons and 61% of the atoms' spin on one Ni, it has 4 Te at 2.56 Å, where Al had 4 Te at 2.64 Å. At a charge of +1, it has 4 Te at 2.44 Å, where Al had 4 Te at 2.64 Å.", "Where Ni has a partly filled d or f shell, its levels are less sure, since its structures and spins come from semilocal functionals, and a hybrid too can misplace such a shell. That near the conduction-band bottom, and at so high a charge, (−1/−2) may not lie in the gap at all, given the error of the correction for the cell's size.", "In r²SCAN another spin lay about as low at a charge of +1. The hybrid may not have been run with that spin, so such a charge may be more stable than it seems here.", "The level (+1/0) lies so near the valence-band top that the charge +1 may not be stable."]}, "run_times": {"this_property": ["Our DFT code, r²SCAN single point, 2 runs (14 atoms): 11 s (24 k-points) and 13 s (72 k-points) on 4 vCPUs (AMD EPYC).", "Our DFT code, r²SCAN single point with band energies (14 atoms, 24 k-points, bands at 34 k-points): 9 s on 16 vCPUs (AMD EPYC).", "Our DFT code, r²SCAN single point with band energies, 2 runs (14 atoms): 11 s (54 k-points, bands at 4 k-points) and 12 s (24 k-points, bands at 11 k-points) on 4 vCPUs (AMD EPYC).", "Our DFT code, HSE06 single point with band energies (14 atoms, 36 k-points, bands at 1 k-point): 1.8 min on 16 vCPUs (Intel Xeon).", "Our DFT code, r²SCAN DFPT Γ-point phonons, permittivity and Born charges with their ground state (14 atoms, 36 k-points, further k-points of its own for the field's response): 14 min on 4 vCPUs (AMD EPYC 7R32).", "pydefect, finite-size charge corrections, 45 runs: 2 to 4 s each on 4 vCPUs (Intel Xeon), summing to 98 s.", "Its runs, timed or not, include those on the perfect crystal, and the semilocal search for the defect's structures."]}}